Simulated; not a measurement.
{"formula": "ZnRh2Se4", "space_group": "Fd-3m", "property": "effective masses", "method": {"name": "r²SCAN without spin–orbit coupling or phonons, as the bare bands' conductivity masses, averaged over each edge's carriers at 300 K", "program": "The DFT code and BoltzTraP2 26.3.1", "known_error": "We have no test on the edges of a gap that may lie between d levels, whose masses depend strongly on the functional."}, "notes": ["The distance to the next band is the least at one k-point, among the states within 0.1 eV of the edge.", "Coordinates of k are in the reciprocal axes of the conventional cell."], "caution": "Some of these results are doubtful; see the notes after them.", "values": {"electron_mass_mₑ": 0.34, "electron_density_of_states_mass_mₑ": 1.0, "effective_density_of_conduction_states_at_300_K_per_cm3": 2.7e+19, "conduction_bottom_at": "near k = (0.87, 0.02, 0)", "distance_to_the_next_conduction_band_eV": 0.0, "hole_mass_mₑ": 1.9, "hole_density_of_states_mass_mₑ": 11, "effective_density_of_valence_states_at_300_K_per_cm3": 8.7e+20, "valence_top_at": "near k = (0.56, 0.56, 0)", "distance_to_the_next_valence_band_eV": 0.0}, "structure": {"origin_choice": 2, "cell": {"a": 10.454}, "sites": [["Zn", "8a", 0.125, 0.125, 0.125], ["Rh", "16d", 0.5, 0.5, 0.5], ["Se", "32e", 0.2623, 0.2623, 0.2623]], "relaxed_in": "r²SCAN", "starting_structure": "a calculated one, made by putting other elements into a structure from the Materials Project or the Crystallography Open Database and relaxing it with the learned potential PET-OMat"}, "ground_state": {"method": "r²SCAN", "program": "dft", "energy_above_hull_meV_per_atom": 5, "magnetic_order": "none"}, "notes_on_the_results": {"notes": ["HSE06 puts the valence top near k = (0.5, 0, 0), so the holes' masses may differ from these.", "The gap of these bands, 0.66 eV, is well under HSE06's with spin–orbit coupling, 1.27, but HSE06 can overstate the gaps of such compounds, so either may be the nearer.", "The remaining notes are on the crystal's structure and ground state.", "At its size, the gap in r²SCAN is typically 20 to 40% too narrow, by our tests, and can be under half the real one."]}, "run_times": {"this_property": ["r²SCAN single point with band energies, 2 runs (14 atoms, 5×5×5 k-mesh): 12 s (bands at 16 k-points) and 12 s (bands at 2 k-points) on 4 vCPUs (AMD EPYC).", "r²SCAN single point with band energies, 5 runs (14 atoms, 5×5×5 k-mesh): from 13 s (bands at 88 k-points) to 27 s (bands at 320 k-points) on 16 vCPUs (AMD EPYC), summing to 1.7 min.", "BoltzTraP2, band interpolation and Boltzmann transport (14 atoms, 7 bands, 416 irreducible k-points): 12 s on 4 vCPUs (AMD EPYC).", "Together these used 29 vCPU-minutes."]}}